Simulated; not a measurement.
{"material": "amorphous Sr₀.₇Si₀.₃O₀.₇₉N₀.₃₄ on GaN", "family": "amorphous insulators on GaN and silicon carbide", "design": {"channel": "GaN", "host": "Sr", "guest": "Si", "share": 0.3, "nitrogen": 0.3}, "what": "one cell of amorphous Sr₀.₇Si₀.₃O₀.₇₉N₀.₃₄", "formula": "Sr37N18O42Si16", "method": "Quenched from the melt with the learned potential PET-MAD, which also gave the vibrations, and relaxed with its cell in r²SCAN (our DFT code). The gap with vibrations is from one snapshot, so its difference from the gap at rest is noisy. A gap is at Γ. It passes over one filled level for every 20 anions, and up to as many empty ones that are spread over fewer than ten atoms. The optical permittivity is from r²SCAN in VASP.", "check_against_measurements": {"summary": "Barriers for holes were compared with 18 photoemission values from three groups, mostly of simple oxides on GaN. A change of insulator within one group's values was 0.63 eV off, against 1.03 eV for predicting no change, but among the metal oxides alone it was hardly better than predicting no change. Barriers for electrons failed the same check (1.6 eV off, no better than no change), and oxynitrides, the interface's own dipole and the other properties are unchecked.", "properties": {"barrier for holes": {"bar": "missed, with an error in a change of 0.63 eV, where 0.5 was allowed and predicting no change gives 1.03", "least_change_taken_as_resolved": "0.65 eV"}}, "failed": {"barrier for electrons": "an error in a change of 1.63 eV, against a bar of 0.50 and 1.60 for predicting no change"}}, "known_limit": "Against 12 measured cases on GaN and SiC, ten of this method's conduction edges were within about 0.8 eV, as often high as low. MgO's was about 3 eV too low, and that of an oxide of Al and Ti 1.5 eV too high. So a change in the barrier for electrons between insulators was no better than predicting none.", "caveats": ["By our own rule, a cell is partly crystallised if its cations' strongest Bragg peak is over half a perfect crystal's. Glassy ones have 0.15 to 0.4 of it, and some lie between.", "The hybrid's gaps of these glasses can miss those of real films by about 2 eV either way. Silica's is 9.9 eV against a measured 8.9 (Afanas'ev and Stesmans, 2000), and MgO's barriers on GaN are 2.3 eV for holes and 0.1 for electrons, against a measured 1.2 and 2.8 (Supardan and colleagues, 2019)."], "quench_ps": 13.8, "partly_crystallised": false, "gap_ev": {"r2scan": 2.16, "hse06": 2.963, "dielectric_dependent_pbe0": 4.046, "dielectric_dependent_pbe0_with_vibrations": 4.049}, "cations": {"Si": {"anions_around": 4.0, "median_bond_angstrom": 1.697}, "Sr": {"anions_around": 5.919, "median_bond_angstrom": 2.601}}, "largest_force_left_ev_angstrom": 0.036, "structure_from_learned_potential": {"lattice_angstrom": [[12.407, 0.0, 0.0], [0.0, 12.407, 0.0], [0.0, 0.0, 12.407]], "sites_fractional": [["O", 0.7049, 0.9207, 0.5873], ["O", 0.8435, 0.9208, 0.273], ["Sr", 0.5596, 0.8062, 0.6659], ["N", 0.2154, 0.3804, 0.1591], ["Sr", 0.8639, 0.9769, 0.0707], ["Sr", 0.6729, 0.1327, 0.5729], ["Si", 0.8069, 0.928, 0.6701], ["Sr", 0.6742, 0.8341, 0.2516], ["N", 0.5047, 0.6055, 0.8024], ["Sr", 0.3331, 0.3128, 0.5081], ["N", 0.8497, 0.063, 0.6834], ["Sr", 0.5077, 0.6355, 0.03], ["Sr", 0.0969, 0.5533, 0.1282], ["N", 0.5549, 0.3738, 0.8394], ["O", 0.8204, 0.1121, 0.9147], ["Sr", 0.3435, 0.8736, 0.9174], ["Si", 0.2402, 0.2907, 0.2594], ["O", 0.9388, 0.4353, 0.1073], ["O", 0.1777, 0.1739, 0.2459], ["Si", 0.6802, 0.4297, 0.8597], ["O", 0.9943, 0.7352, 0.097], ["Si", 0.7736, 0.065, 0.8029], ["Sr", 0.4326, 0.2379, 0.7342], ["Sr", 0.3209, 0.5064, 0.3127], ["O", 0.6282, 0.2864, 0.1587], ["O", 0.7211, 0.6404, 0.2179], ["Sr", 0.0038, 0.2954, 0.2342], ["Sr", 0.8159, 0.6643, 0.0505], ["O", 0.3951, 0.4816, 0.9506], ["O", 0.1262, 0.0755, 0.7511], ["O", 0.1885, 0.3441, 0.3757], ["N", 0.1275, 0.6141, 0.3176], ["O", 0.4891, 0.8423, 0.0838], ["Si", 0.537, 0.021, 0.81], ["O", 0.9397, 0.1535, 0.1247], ["N", 0.7845, 0.9214, 0.8107], ["N", 0.7147, 0.5132, 0.7465], ["O", 0.6156, 0.022, 0.0908], ["O", 0.1873, 0.607, 0.8066], ["Sr", 0.247, 0.962, 0.6333], ["Sr", 0.0703, 0.7238, 0.6198], ["Sr", 0.1307, 0.0704, 0.0848], ["Sr", 0.8637, 0.6602, 0.7324], ["Sr", 0.3381, 0.8168, 0.2207], ["O", 0.3714, 0.2748, 0.2874], ["O", 0.0328, 0.9228, 0.9938], ["O", 0.4839, 0.197, 0.5448], ["O", 0.9401, 0.3263, 0.5022], ["Sr", 0.1756, 0.9994, 0.345], ["O", 0.3988, 0.2217, 0.0408], ["Sr", 0.0528, 0.4804, 0.4503], ["Si", 0.0933, 0.8229, 0.0636], ["Sr", 0.5626, 0.2842, 0.3714], ["O", 0.0204, 0.7393, 0.8217], ["N", 0.3312, 0.6977, 0.3867], ["O", 0.4638, 0.5601, 0.1945], ["O", 0.1347, 0.7935, 0.4496], ["Sr", 0.3387, 0.6364, 0.6758], ["Si", 0.8278, 0.2882, 0.4454], ["O", 0.5994, 0.0912, 0.3442], ["Sr", 0.1543, 0.445, 0.7082], ["Sr", 0.0054, 0.7797, 0.2859], ["O", 0.3903, 0.8389, 0.5529], ["Si", 0.1975, 0.6799, 0.4161], ["O", 0.1943, 0.6006, 0.5305], ["N", 0.1855, 0.7548, 0.982], ["O", 0.9006, 0.8436, 0.6321], ["Sr", 0.0206, 0.1635, 0.5988], ["O", 0.7712, 0.3387, 0.8804], ["N", 0.371, 0.4377, 0.7198], ["N", 0.6425, 0.099, 0.7761], ["Sr", 0.4808, 0.0, 0.4567], ["Si", 0.1693, 0.1998, 0.7777], ["O", 0.0778, 0.0151, 0.5079], ["O", 0.7273, 0.3229, 0.5253], ["Si", 0.6963, 0.8413, 0.8807], ["O", 0.2166, 0.2384, 0.6549], ["N", 0.1417, 0.8825, 0.1781], ["O", 0.4685, 0.0999, 0.8927], ["Sr", 0.2397, 0.3658, 0.9601], ["Sr", 0.7532, 0.4396, 0.1616], ["Si", 0.5895, 0.9091, 0.0294], ["Sr", 0.7508, 0.139, 0.2422], ["Si", 0.6416, 0.6068, 0.8264], ["Si", 0.1485, 0.7233, 0.8531], ["Si", 0.4506, 0.4717, 0.8289], ["N", 0.6742, 0.5403, 0.9511], ["O", 0.3142, 0.0292, 0.0206], ["N", 0.7081, 0.8341, 0.0197], ["Sr", 0.0056, 0.9395, 0.8072], ["Si", 0.4304, 0.7498, 0.4629], ["O", 0.4519, 0.9811, 0.7187], ["N", 0.2736, 0.1905, 0.8661], ["Sr", 0.9311, 0.2761, 0.963], ["N", 0.5682, 0.9091, 0.8879], ["N", 0.6945, 0.7299, 0.807], ["O", 0.4776, 0.4433, 0.4335], ["Sr", 0.63, 0.2079, 0.9678], ["Si", 0.3551, 0.135, 0.9557], ["Sr", 0.4561, 0.3819, 0.1178], ["O", 0.3592, 0.9808, 0.3181], ["O", 0.9801, 0.5382, 0.633], ["Sr", 0.4498, 0.0983, 0.1962], ["Sr", 0.558, 0.4724, 0.6091], ["O", 0.2103, 0.8132, 0.7655], ["O", 0.4974, 0.6614, 0.5401], ["Sr", 0.8925, 0.9735, 0.4534], ["Sr", 0.8601, 0.3876, 0.6824], ["Sr", 0.5716, 0.5957, 0.3438], ["O", 0.8312, 0.1559, 0.4361], ["O", 0.5254, 0.7989, 0.3824], ["O", 0.8139, 0.3336, 0.3226], ["N", 0.0747, 0.2932, 0.8167]]}, "structure_after_r2scan": {"lattice_angstrom": [[12.09, 0.056, -0.094], [0.056, 12.689, 0.215], [-0.094, 0.215, 12.311]], "sites_fractional": [["O", 0.697, 0.9218, 0.573], ["O", 0.8381, 0.9216, 0.2789], ["Sr", 0.5605, 0.7903, 0.6662], ["N", 0.2174, 0.3722, 0.1476], ["Sr", 0.8614, 0.9776, 0.0756], ["Sr", 0.6566, 0.1421, 0.5694], ["Si", 0.7964, 0.9333, 0.6623], ["Sr", 0.6753, 0.8188, 0.2458], ["N", 0.5042, 0.609, 0.8034], ["Sr", 0.3242, 0.3318, 0.528], ["N", 0.8358, 0.0656, 0.6745], ["Sr", 0.4996, 0.6296, 0.0284], ["Sr", 0.0932, 0.5581, 0.1233], ["N", 0.5539, 0.3818, 0.8442], ["O", 0.8279, 0.1053, 0.905], ["Sr", 0.3393, 0.8758, 0.9355], ["Si", 0.2454, 0.2837, 0.2531], ["O", 0.9445, 0.4332, 0.0924], ["O", 0.1815, 0.1685, 0.2455], ["Si", 0.6818, 0.4332, 0.8658], ["O", 0.9885, 0.7377, 0.0937], ["Si", 0.7638, 0.0647, 0.7982], ["Sr", 0.4367, 0.2512, 0.7551], ["Sr", 0.3173, 0.4982, 0.3011], ["O", 0.6415, 0.2832, 0.166], ["O", 0.733, 0.6402, 0.2184], ["Sr", 0.0093, 0.2954, 0.2284], ["Sr", 0.8149, 0.6651, 0.0378], ["O", 0.3905, 0.4854, 0.9496], ["O", 0.1216, 0.0825, 0.7878], ["O", 0.1985, 0.3364, 0.3683], ["N", 0.1196, 0.6058, 0.3149], ["O", 0.4904, 0.8394, 0.0902], ["Si", 0.5278, 0.0151, 0.7972], ["O", 0.9317, 0.1534, 0.1249], ["N", 0.7703, 0.924, 0.8015], ["N", 0.7178, 0.5166, 0.752], ["O", 0.6189, 0.0148, 0.0951], ["O", 0.1824, 0.6017, 0.8286], ["Sr", 0.272, 0.0111, 0.669], ["Sr", 0.0981, 0.8029, 0.6041], ["Sr", 0.128, 0.0711, 0.0841], ["Sr", 0.8721, 0.6649, 0.7147], ["Sr", 0.3318, 0.8148, 0.2269], ["O", 0.3809, 0.2642, 0.269], ["O", 0.0285, 0.9234, 0.992], ["O", 0.492, 0.2452, 0.5685], ["O", 0.9525, 0.3176, 0.5234], ["Sr", 0.1765, 0.9895, 0.3545], ["O", 0.455, 0.191, 0.0092], ["Sr", 0.0158, 0.4879, 0.4433], ["Si", 0.0897, 0.8245, 0.0647], ["Sr", 0.5535, 0.29, 0.3709], ["O", 0.0263, 0.749, 0.8088], ["N", 0.3291, 0.6797, 0.3847], ["O", 0.4779, 0.5329, 0.1884], ["O", 0.1345, 0.7933, 0.4199], ["Sr", 0.3328, 0.6442, 0.6797], ["Si", 0.8444, 0.2951, 0.4465], ["O", 0.5983, 0.0991, 0.3675], ["Sr", 0.1357, 0.4734, 0.6979], ["Sr", 0.9925, 0.7735, 0.2814], ["O", 0.3877, 0.815, 0.5512], ["Si", 0.1897, 0.672, 0.4124], ["O", 0.1743, 0.6171, 0.5385], ["N", 0.1832, 0.7549, 0.9882], ["O", 0.8974, 0.8557, 0.6256], ["Sr", 0.0246, 0.1586, 0.6114], ["O", 0.7732, 0.3405, 0.8878], ["N", 0.3627, 0.4452, 0.7211], ["N", 0.628, 0.1069, 0.79], ["Sr", 0.498, 0.9638, 0.4582], ["Si", 0.1675, 0.2067, 0.7937], ["O", 0.1026, 0.9952, 0.5451], ["O", 0.7327, 0.32, 0.5156], ["Si", 0.6919, 0.8411, 0.8803], ["O", 0.2379, 0.2084, 0.6739], ["N", 0.1362, 0.8831, 0.1792], ["O", 0.4069, 0.0629, 0.8452], ["Sr", 0.2164, 0.399, 0.9456], ["Sr", 0.7568, 0.4424, 0.1581], ["Si", 0.5884, 0.9083, 0.0305], ["Sr", 0.7468, 0.1331, 0.2455], ["Si", 0.645, 0.6066, 0.8301], ["Si", 0.1522, 0.7236, 0.8565], ["Si", 0.4478, 0.4786, 0.8285], ["N", 0.6741, 0.5371, 0.9575], ["O", 0.3176, 0.0342, 0.0356], ["N", 0.7101, 0.8368, 0.0193], ["Sr", 0.9955, 0.943, 0.8092], ["Si", 0.4301, 0.7308, 0.4614], ["O", 0.4836, 0.9747, 0.6805], ["N", 0.2576, 0.2126, 0.9021], ["Sr", 0.9388, 0.2719, 0.9592], ["N", 0.5585, 0.9087, 0.8873], ["N", 0.7016, 0.7273, 0.8175], ["O", 0.4673, 0.4444, 0.4309], ["Sr", 0.6487, 0.205, 0.9744], ["Si", 0.3543, 0.13, 0.9536], ["Sr", 0.4544, 0.3648, 0.0991], ["O", 0.3618, 0.9715, 0.3216], ["O", 0.9587, 0.529, 0.6244], ["Sr", 0.4489, 0.0924, 0.2001], ["Sr", 0.5575, 0.4602, 0.6092], ["O", 0.2302, 0.8054, 0.7739], ["O", 0.5071, 0.6477, 0.5382], ["Sr", 0.8853, 0.9832, 0.4511], ["Sr", 0.8588, 0.3809, 0.6896], ["Sr", 0.5745, 0.5844, 0.3422], ["O", 0.8505, 0.1692, 0.4169], ["O", 0.5228, 0.7841, 0.376], ["O", 0.8529, 0.37, 0.3362], ["N", 0.0667, 0.3019, 0.7927]]}, "run_times": ["r²SCAN and HSE06 on the channel's crystal in our DFT code (4 atoms): 11 s on 16 vCPUs (Intel Xeon).", "melt, quench and vibrations of the glass with PET-MAD, 6 runs (113 atoms): 2,794 to 3,001 s each on 4 vCPUs (AMD EPYC).", "r²SCAN relaxation of the glass in our DFT code, 6 runs (113 atoms): 117 to 831 s each on 16 vCPUs (AMD EPYC, Intel Xeon).", "levels of the glass in our DFT code, once with HSE06 and twice with dielectric-dependent PBE0, 6 runs (113 atoms): 263 to 908 s each on 16 vCPUs (AMD EPYC, Intel Xeon).", "melt and quench of the insulator on the channel with PET-MAD, 10 runs (289 atoms): 838 to 3,584 s each on 16 vCPUs (AMD EPYC, Intel Xeon).", "r²SCAN relaxation of the stack in our DFT code, 10 runs (379 atoms): 391 to 1,205 s each on 16 vCPUs (AMD EPYC, Intel Xeon)."]}